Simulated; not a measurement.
{"formula": "Ti2VGa2", "space_group": "P4/mbm", "property": "magnetic moments under pressure", "method": {"name": "r²SCAN, from cells of slightly less and more volume with the shape and atoms relaxed, at 0 K", "program": "dft", "known_error": "In our tests of r²SCAN on three strongly magnetic metals, the net moment's fall with pressure was within 12% of the measured one in two of them, but three times too small in YFe₂, and in 29 crystals whose d ln m/d ln V was 1 or more, another meta-GGA found no magnetic order in half, and typically differed by a factor of two in the rest."}, "notes": ["The remaining notes are on the crystal's structure and ground state.", "r²SCAN can give a metal moments that are too large, or that the real one lacks, and can choose the wrong order."], "structure": {"cell": {"a": 6.778, "c": 3.457}, "sites": [["Ti", "4g", 0.1736, 0.6736, 0], ["V", "2b", 0, 0, 0.5], ["Ga", "4h", 0.3713, 0.8713, 0.5]], "relaxed_in": "r²SCAN", "starting_structure": "a calculated one from the Alexandria database"}, "values": {"log_moment_slope_with_log_volume": 1.18, "hydrostatic_bulk_modulus_GPa": 126}, "ground_state": {"method": "r²SCAN", "program": "dft", "energy_above_hull_meV_per_atom": 31, "magnetic_order": "antiferromagnetic"}, "notes_on_the_results": {"notes": ["With 2% less and more volume (steps of 0.02 in ln V), and the shape and atoms relaxed, in the same magnetic order, the pressure changes by +2.62 and −2.41 GPa, which is a bulk modulus of 126 GPa. Each 1% of volume changes a by 0.30% and c by 0.41%.", "The integral of the spin density's size, which is 0.65 μB per atom, changes by −2.38% when squeezed and by +2.35% when stretched, so d ln m/d ln V is 1.18."]}, "run_times": {"this_property": ["r²SCAN relaxation in a fixed cell, 5 runs (20 atoms, 288 k-points, spin-polarised): from 59 s (1 step) to 2.1 min (3 steps) on 16 vCPUs (Intel Xeon), summing to 7.1 min."]}}